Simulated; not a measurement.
{"formula": "CaCO3", "space_group": "R-3c", "property": "relaxed structure and ground state", "method": {"name": "revPBE+D3", "program": "dft", "in_general": "The crystal is relaxed with density functional theory in a plane-wave PAW code, using revPBE+D3, with spin. That is revPBE, a GGA functional, with the D3(BJ) correction for dispersion forces. DFT starts from a learned potential's guess (PET-MAD or PET-OMat) where that lies near the starting structure, and from the starting structure too where the guess goes far. A few collinear magnetic orders are tried wherever a moment survives, and the relaxation keeps the starting symmetry unless such an order lowers it. All this is at 0 K, for perfectly ordered crystals, without zero-point energy, spin–orbit coupling or a Hubbard U."}, "structure": {"cell": {"a": 5.042, "c": 16.992}, "sites": [["Ca", "6b", 0, 0, 0], ["C", "6a", 0, 0, 0.25], ["O", "18e", 0.2572, 0, 0.25]], "relaxed_in": "revPBE+D3", "starting_structure": "a measured one from the Crystallography Open Database", "before_relaxation": {"space_group": "R-3c", "cell": {"a": 4.988, "c": 17.061}, "sites": [["Ca", "6b", 0, 0, 0], ["C", "6a", 0, 0, 0.25], ["O", "18e", 0.2567, 0, 0.25]]}}, "values": {"volume_Å3_per_atom": 12.47, "density_g_per_cm3": 2.67, "formation_energy_eV_per_atom": -2.268, "band_gap_eV": 5.19, "least_direct_gap_eV": 5.21, "magnetic_order": "none"}, "measured": ["Measured at 297 K: a = 4.988 Å and c = 17.061 Å (Markgraf and Reeder, American Mineralogist 70, 590, 1985; COD 9000965). The relaxed volume is 1.8% larger. In the measured cell, the relaxed fractional coordinates put every atom within 0.01 Å of its measured place."], "notes_on_the_results": {"notes": ["Relaxed CaCO₃: space group R-3c, 10 atoms in the primitive cell, 12.47 Å³ per atom, 2.67 g/cm³", "Neighbours: Ca has 6 O at 2.37 Å [CaO₆ octahedron]. C has 3 O at 1.30 Å. O has 1 C at 1.30 Å and 2 Ca at 2.37 Å.", "Formation energy: −2.268 eV per atom, from fcc Ca (space group Fm-3m), graphite (space group P6_3/mmc) and O₂ molecules.", "Magnetism: no moments survive from a start with parallel spins.", "Band gap (revPBE+D3): 5.19 eV, indirect, from the zone-boundary point k = (0, 0.5, 1) to a point near k = (0, 0, 1.2). The least direct gap is 5.21 eV, at the zone-boundary point k = (0, 0.5, 1). Here k is in the reciprocal axes of the conventional cell."]}, "run_times": {"this_calculation": ["revPBE+D3 single point, 2 runs (10 atoms): 4 s (320 k-points) and 6 s (108 k-points, spin-polarised) on 4 vCPUs (AMD EPYC).", "revPBE+D3 relaxation (10 atoms, 108 k-points, 5 steps): 5 s on 4 vCPUs (AMD EPYC).", "revPBE+D3 single point with band energies, 2 runs (10 atoms, 108 k-points): 2 s (bands at 13 k-points) and 3 s (bands at 66 k-points) on 4 vCPUs (AMD EPYC).", "s-dftd3, D3 dispersion energies at several volumes (10 atoms): 1 s on 4 vCPUs (Intel Xeon).", "Together these used 84 vCPU-seconds."]}}